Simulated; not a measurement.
{"formula": "CoS", "space_group": "P4/m", "property": "altermagnetism and spin splitting", "method": {"name": "r²SCAN", "program": "dft", "known_error": "Its classing of a given order agreed with a second analysis for all 137 antiferromagnets in our tests, so it is as sure as the calculated order and structure."}, "notes": ["These values belong to the calculated collinear order, which may well not be the real one, and another order would have others.", "The remaining notes are on the crystal's structure and ground state.", "r²SCAN's large moments can open a gap in a chalcogenide or pnictide of Fe, Co or Ni that is really a metal, as FeSe is, though a real gap may also be over twice as wide.", "r²SCAN can choose the wrong magnetic order, or give one to a crystal that really has none."], "caution": "The crystal's structure or ground state is in some doubt; see the notes after the results.", "values": {"is_altermagnet": false, "largest_spin_moment_within_a_sphere_μB": 2.05, "best_other_order_less_best_altermagnet_meV_per_magnetic_atom": -27}, "structure": {"cell": {"a": 9.886, "c": 3.701}, "sites": [["Co", "4j", 0.0714, 0.3827, 0], ["Co", "4k", 0.1174, 0.714, 0.5], ["S", "4j", 0.1619, 0.59, 0], ["S", "4k", 0.1106, 0.2594, 0.5]], "relaxed_in": "r²SCAN", "starting_structure": "a calculated one from the Alexandria database"}, "ground_state": {"method": "r²SCAN", "program": "dft", "energy_above_hull_meV_per_atom": 147, "magnetic_order": "antiferromagnetic"}, "notes_on_the_results": {"notes": ["In the calculated order, spins are opposed in all of the Co1–Co1 pairs at 2.71 Å and in half of the Co1–Co2 pairs at 2.80 Å. An element's sites are numbered as they come in the structure. The real crystal's pattern can be another.", "It isn't an altermagnet, since a translation takes one spin's atoms to the other's, which makes the two spins' bands the same at every k-point. Of the orders that were searched, the best altermagnet lies 27 meV per Co higher. That compares the best order of each sort on the structure and k-points of the search's rougher runs, and so leaves out what each gains by relaxing.", "The remaining notes are on the crystal's structure and ground state.", "The crystal lies 147 meV per atom above another structure of this formula, one from our own calculations in space group F-43m.", "Another structure of this formula, one from the Materials Project in space group P6_3/mmc, lies 8 meV per atom below the crystal.", "In its magnetic order, a distortion shifts atoms by up to 0.04 Å, which is averaged out in the structure that is given."]}}